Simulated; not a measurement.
{"formula": "Cs3PdCl7", "space_group": "P4/mbm", "property": "refractive index and optical absorption", "method": {"name": "r²SCAN+rVV10 by independent particles, moved to HSE06's gap, without excitons, local fields, phonons or spin–orbit coupling", "program": "dft", "known_error": "In our tests on 54 crystals with direct gaps over 1.2 eV, it missed the refractive index measured below the gap by 3% on average, while Abbe numbers were about a quarter too high, and absorption near the edge was often only half the measured."}, "notes": ["The onsets share the error of HSE06's gap. We have no test on such crystals, and in our tests on nine compounds of Pd, Pt or Ir without moments, none an oxide, fluoride or chloride, HSE06 missed the measured gap by 0.3 eV on average, either way.", "The remaining notes are on the crystal's structure and ground state.", "In our tests on compounds of Rh, Ir, Pd, Pt or Au with oxygen or a halogen, the gap in r²SCAN+rVV10 was typically 30 to 50% narrower than HSE06's, which may itself be too wide."], "structure": {"cell": {"a": 9.785, "c": 7.14}, "sites": [["Cs", "2a", 0, 0, 0], ["Cs", "4h", 0.1788, 0.6788, 0.5], ["Pd", "2d", 0, 0.5, 0], ["Cl", "2b", 0, 0, 0.5], ["Cl", "4g", 0.1682, 0.6682, 0], ["Cl", "8k", 0.3815, 0.8815, 0.2304]], "relaxed_in": "r²SCAN+rVV10", "starting_structure": "a calculated one from the Alexandria database"}, "values": {"refractive_index_at_long_wavelengths": 1.96, "electronic_permittivity": 3.84, "refractive_index_at_589_nm": 2.15, "refractive_index_at_589_nm_by_polarisation": {"across c": 2.18, "along c": 2.09}, "birefringence_at_long_wavelengths": 0.044, "birefringence_at_589_nm": 0.087, "abbe_number": null, "onset_of_direct_absorption_at_1_per_μm_eV": 2.25, "onset_above_band_gap_eV": 0.06, "onset_of_direct_absorption_at_10_per_μm_eV": 3.14, "direct_absorption_at_589_nm_per_μm": 0, "efficiency_of_an_ideal_solar_cell_0.5_μm_thick_by_direct_absorption_percent": 14.1}, "ground_state": {"method": "r²SCAN+rVV10", "program": "dft", "energy_above_hull_meV_per_atom": 34, "magnetic_order": "none"}, "notes_on_the_results": {"notes": ["Every transition is moved up by 0.91 eV, which makes the least direct gap 2.22 eV, as in HSE06. The band gap in HSE06 is 2.19 eV, and without phonons nothing is absorbed between the two.", "The transition across r²SCAN+rVV10's least direct gap, at A, is weak: its Kane energy 2|p|²/m is 0.02 eV, as a mean over polarisations (0.02 across c and 0.00 along c). Several states lie at each end, and the Kane energy is summed over those at one end. The first transition at that point whose mean Kane energy is 1 eV or more lies 1.17 eV higher.", "The polarisations' onsets lie close together: their spread, from where one reaches 1 per μm to where all do, is 0.06 eV.", "Up to 9 eV, the mean ε₂, smoothed by 0.1 eV, has peaks of 0.41 at 2.4 eV, 8.1 at 3.3 eV and 8.7 at 5.3 eV.", "The mean index rises by 0.1065 from 656 to 486 nm, for an Abbe number of 10.8, which doesn't count, since the crystal absorbs at or near those wavelengths.", "Sunlight (AM1.5G) offers 10.7 mA/cm² above the band gap of 2.19 eV, of which a film 500 nm thick on a mirror, with no reflection at its front, absorbs 8.1. With only the radiative loss of a perfect absorber with that gap, a film's efficiency would be 14.1%."]}, "run_times": {"this_property": ["HSE06 single point with band energies (22 atoms, 36 k-points, bands at 4 k-points): 44 s on 32 vCPUs (Intel Xeon).", "r²SCAN+rVV10 single point with independent-particle optics (22 atoms, 24 k-points, 12-point k-mesh for the optics, 223 bands, k·p interpolation between the k-points): 2.5 min on 4 vCPUs (Intel Xeon).", "r²SCAN+rVV10 single point with independent-particle optics (22 atoms, 24 k-points, 1 k-point for the optics, 46 empty bands): 74 s on 4 vCPUs (Intel Xeon).", "Together these used 38 vCPU-minutes."]}}